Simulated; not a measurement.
{"formula": "La3YO6", "space_group": "R-3", "property": "point defect", "of": {"defect": "interstitial H"}, "method": {"name": "r²SCAN supercell at one k-point, searched from several starting structures in PBEsol, corrected for its size, and set against HSE06's band edges", "program": "VASP 6.6.1, with our DFT code for the band edges and the permittivity, and pydefect 0.10.1 for the correction", "known_error": "Hydrogen's levels were 0.07 eV from measured ones on average in eight semiconductors, though in wide gaps it came out deep where a shallow state is also seen; formation energies were 0.5 eV off for Schottky and Frenkel pairs, nearly all in halides, and a like calculation of neutral oxygen vacancies was 0.8 eV off."}, "notes": ["Charges from +1 to −1 were calculated, in a supercell of 60 atoms whose images lie 10.1 Å apart. There, at one mean-value k-point, away from Γ, VASP relaxed twelve defect structures with PBEsol, and then, with r²SCAN, the best at each charge that the defect held. A relaxation stops, often at its first step in the second functional, once it is predicted to gain under 4 meV more in the first or 8 meV in the second, and that gain is counted. One that runs out of steps may have up to 50 meV left. The size correction (after Kumagai and Oba) uses a static permittivity of 14.9 to 16.6 by axis.", "Only its likeliest places were calculated, so a lower one may have been missed. Only the nearest neighbours are listed, so longer bonds may be left out. HSE06 often makes so wide a gap too narrow, by a few tenths of an eV or, in the widest, by over 2 eV, so levels may lie further from one edge or both than is given, and one just inside the true gap may be missed. The edges' error also passes into the formation energies of charged states, and of those with a shallow or localised carrier.", "The remaining notes are on the crystal's structure and ground state.", "The gap in r²SCAN is typically 20 to 30% too narrow, by our tests."], "caution": "Some of these results are doubtful; see the notes after them.", "values": {"host_band_gap_eV": 5.38, "stable_charges": [1, -1], "transition_levels": [{"charges": "+1/-1", "above_valence_band_eV": 3.27, "below_conduction_band_eV": 2.11}], "formation_energy_with_fermi_level_at_valence_band_top_eV": {"+1": -1.88, "-1": 4.67}, "formation_energy_with_fermi_level_in_mid_gap_eV": 0.81, "growth_for_these_energies": {"favours_the_defect": "most", "chemical_potentials_from_elements_at_0_K_eV": {"H": -0.71}, "in_equilibrium_with": ["H₂ gas at 1000 K and 1 bar"]}}, "structure": {"cell": {"a": 10.145, "c": 11.787}, "sites": [["La", "18f", 0.0384, 0.2661, 0.2089], ["Y", "3a", 0, 0, 0], ["Y", "3b", 0, 0, 0.5], ["O", "18f", 0.0274, 0.1845, 0.8776], ["O", "18f", 0.0303, 0.2121, 0.4056]], "relaxed_in": "r²SCAN", "starting_structure": "a calculated one from the Alexandria database"}, "ground_state": {"method": "r²SCAN", "program": "our DFT code", "energy_above_hull_meV_per_atom": 4, "magnetic_order": "none"}, "notes_on_the_results": {"notes": ["Aligned by the mean electrostatic potential, HSE06's valence-band top lies 0.69 eV below r²SCAN's, and its conduction-band bottom 0.36 eV above r²SCAN's, whose gap is 4.34 eV with the supercell's settings. Unless it is said below, a deep level stays put while those edges move, so its depth changes by that edge's shift.", "The level (+1/−1) takes more than one electron at once (negative U), and there the charge 0 lies 0.99 eV higher with its electron self-trapped (and its self-interaction taken out).", "At a charge of +1, it has 1 O at 0.97 Å. At a charge of −1, it has 1 Y at 2.30 Å, 3 La at 2.55 Å and 6 O at 2.61 to 2.76 Å.", "Much of the conduction-band bottom lies on La, whose 4f levels r²SCAN misplaces, so the defect's levels are less sure than usual.", "These further numbers aren't settled. The distortion that traps the electron costs 2.80 eV, so that its light would peak at 1.47 eV.", "With the Fermi level at the valence-band top, the formation energy is 2.38 eV at a charge of 0. By these runs that charge is never stable.", "H₂ is taken as no richer than at 1000 K and 1 bar, and all else is at 0 K. Steam and hydrogen's other gaseous compounds are counted only as solids at 0 K, so in a crystal that hydrogen reduces easily the true formation energy is higher. With the Fermi level less than 1.88 eV above the valence-band top, or less than 0.72 eV below the conduction-band bottom, its energy is below zero, so it would form until it had pushed the Fermi level back.", "The remaining notes are on the crystal's structure and ground state.", "Learned potentials relaxed some other structures of this formula and put them higher, and DFT didn't calculate them, so one may still be lower."]}, "run_times": {"this_property": ["Our DFT code, r²SCAN single point (20 atoms, 32 k-points): 11 s on 4 vCPUs (Intel Xeon 6975P-C).", "Our DFT code, HSE06 single point with band energies (20 atoms, 3×3×3 k-mesh, bands at 1 k-point): 72 s on 16 vCPUs (AMD EPYC).", "Our DFT code, r²SCAN single point with band energies (20 atoms, 54 k-points, bands at 4 k-points): 6 s on 16 vCPUs (AMD EPYC).", "Our DFT code, r²SCAN DFPT Γ-point phonons, permittivity and Born charges with their ground state (20 atoms, 32 k-points, further k-points of its own for the field's response): 32 s on 16 vCPUs (AMD EPYC).", "pydefect, finite-size charge corrections, 20 runs: 2 to 4 s each on 4 vCPUs (AMD EPYC), summing to 45 s.", "Its runs, timed or not, include those on the perfect crystal, and any on an element, but not those behind its hull of competing phases."]}}